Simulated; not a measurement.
{"formula": "BaAu4Si", "space_group": "Cmcm", "property": "Bader charges", "method": {"name": "r²SCAN, with Bader's analysis of the density", "program": "our DFT code", "known_error": "In our tests on over 100 crystals, our DFT code's and VASP's mean charges of an element differed by 0.01 e in the median, and by about 0.3 e at most, in perchlorates, where our DFT code's match a calculation with all the electrons."}, "notes": ["Sites are numbered by element in the order of the structure's list, and are given only where an element's atoms differ by 0.05 e or more.", "A Bader charge is not an oxidation state: in a salt it's usually smaller, and in an alloy it also counts how the atoms share the space.", "Our own script averages the atoms' charges, and gives any maximum of the density on a bond between two like atoms of a non-metal or metalloid to those atoms.", "Electrons between the atoms, as in an electride, count as an atom's unless the density has a maximum there.", "The values leave out spin–orbit coupling."], "values": {"mean_charges_e": {"Ba": 1.39, "Au": -0.52, "Si": 0.69}, "charges_of_unlike_sites_e": {"Au1": -0.49, "Au2": -0.59, "Au3": -0.5}, "mean_basin_volumes_Å3": {"Ba": 24.1, "Au": 24.4, "Si": 14.4}}, "structure": {"cell": {"a": 4.635, "b": 20.242, "c": 5.793}, "sites": [["Ba", "4c", 0, 0.3771, 0.25], ["Au", "4a", 0, 0, 0], ["Au", "4c", 0, 0.5543, 0.25], ["Au", "8f", 0, 0.2091, 0.0029], ["Si", "4c", 0, 0.1065, 0.25]], "relaxed_in": "r²SCAN", "starting_structure": "a calculated one from the Alexandria database"}, "ground_state": {"method": "r²SCAN", "program": "our DFT code", "energy_above_hull_meV_per_atom": 95, "magnetic_order": "none"}, "run_times": {"this_property": ["Our DFT code, r²SCAN single point with Bader charges (12 atoms, 336 k-points): 12 s on 16 vCPUs (AMD EPYC)."]}}